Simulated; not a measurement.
{"formula": "KNpSn2Cl8", "space_group": "P-1", "property": "effective masses", "method": {"name": "r²SCAN+rVV10 without spin–orbit coupling or phonons, as the bare bands' conductivity masses, averaged over each edge's carriers at 300 K", "program": "The DFT code and BoltzTraP2 26.3.1"}, "notes": ["A carrier's mass is the harmonic mean over directions.", "The distance to the next band is the least at one k-point, among the states within 0.1 eV of the edge.", "A density-of-states mass is that of one band with both spins which would hold as many carriers.", "The moments are held in their order, which a real crystal may have lost at 300 K. Another order, even of nearly the same energy, can halve or double a heavy mass.", "Values are capped at 50 mₑ. A heavier mass is only rough, and the interpolation's noise can make it far too light.", "In reality an actinide's 5f bands are much changed by spin–orbit coupling and by correlation, which are left out, so the figures for any edge that is made of them are only a rough guide.", "Coordinates of k are in the reciprocal axes of the conventional cell.", "The remaining notes are on the crystal's structure and ground state.", "A partly filled 5f shell has several states in r²SCAN, and a calculation can end in one that is up to 0.1 eV per atom above the lowest, with another gap and another ranking of the magnetic orders.", "The ground state's moments on neptunium are the spins alone, without the orbital moments that spin–orbit coupling brings. The real moments on neptunium, and their order, may be quite different, or they may vanish.", "r²SCAN puts the filled 5f levels of neptunium too high and the empty ones too low, so the real gap may be much wider than r²SCAN's, as it was by 1.5 to 2 eV in our tests of three dioxides.", "With spin–orbit coupling a gap in r²SCAN+rVV10 is usually too narrow, so it needn't be nearer the real one than the gap without.", "r²SCAN+rVV10 can choose the wrong magnetic order, or give one to a crystal that really has none."], "caution": "Some of these results are doubtful; see the notes after them.", "values": {"electron_mass_mₑ": "over 50", "electron_masses_by_direction_mₑ": {"at 12° from [1−10]": 49, "at 18° from [110]": "over 50", "at 3° from the normal to the ab plane": "over 50"}, "electron_density_of_states_mass_mₑ": 14, "effective_density_of_conduction_states_at_300_K_per_cm3": 1.3e+21, "conduction_bottom_at": "zone-boundary point k = (0.5, 0, 0.5)", "distance_to_the_next_conduction_band_of_its_spin_eV": 0.02, "distance_to_the_conduction_bottom_of_the_other_spin_eV": 0.38, "hole_mass_mₑ": 44, "hole_masses_by_direction_mₑ": {"at 22° from the normal to the bc plane": 27, "at 20° from [110]": 34, "normal to the ab plane": "over 50"}, "hole_density_of_states_mass_mₑ": 12, "effective_density_of_valence_states_at_300_K_per_cm3": 1.1e+21, "valence_top_at": "near k = (−0.17, 0.33, 0.42)", "distance_to_the_next_valence_band_of_its_spin_eV": 0.08, "distance_to_the_valence_top_of_the_other_spin_eV": 1.43}, "structure": {"cell": {"a": 5.991, "b": 6.734, "c": 9.124, "alpha": 86.24, "beta": 86.74, "gamma": 89.69}, "sites": [["K", "1a", 0, 0, 0], ["Np", "1b", 0, 0, 0.5], ["Sn", "2i", 0.5287, 0.4998, 0.2428], ["Cl", "2i", 0.2211, 0.8179, 0.2742], ["Cl", "2i", 0.2545, 0.3438, 0.4634], ["Cl", "2i", 0.2762, 0.8818, 0.7207], ["Cl", "2i", 0.26, 0.3692, 0.0676]], "relaxed_in": "r²SCAN+rVV10", "starting_structure": "a calculated one from the Alexandria database"}, "ground_state": {"method": "r²SCAN+rVV10", "program": "dft", "energy_above_hull_meV_per_atom": 78, "magnetic_order": "ferromagnetic", "kind_of_order_is_decided_in_this_method": false}, "notes_on_the_results": {"notes": ["Electrons, whose edge lies at the zone-boundary point k = (0.5, 0, 0.5): 49.1 mₑ at 12° from [1−10], 69 at 18° from [110] and 140 at 3° from the normal to the ab plane, with a harmonic mean of 71. Their density-of-states mass, that of one band with both spins which would hold as many carriers as all their valleys do, is 13.8 mₑ. At the edge's own wavevector, the next band of its spin lies 0.13 eV higher. Among the states within 0.1 eV of the edge, that vertical distance falls to about 0.02 eV. The other spin's edge lies about 0.38 eV higher.", "Holes, whose edge lies at a point near k = (−0.17, 0.33, 0.42): 26.7 mₑ at 22° from the normal to the bc plane, 34.2 at 20° from [110] and 480 normal to the ab plane, with a harmonic mean of 43.7. Their density-of-states mass, that of one band with both spins which would hold as many carriers as all their valleys do, is 12.2 mₑ. At the edge's own wavevector, the next band of its spin lies 0.15 eV lower. Among the states within 0.1 eV of the edge, that vertical distance falls to about 0.08 eV. The other spin's edge lies about 1.43 eV lower.", "HSE06 puts the conduction bottom at zone-boundary point k = (0, 0.5, 0), so the electrons' masses may differ from these.", "HSE06 puts the valence top at zone-boundary point k = (0, 0.5, 0.5), so the holes' masses may differ from these.", "The gap of these bands, 1.89 eV, is well under HSE06's, 3.30, so their edges may be other states than the real ones, or have other shapes.", "The remaining notes are on the crystal's structure and ground state.", "The magnetic order is undecided, since the lowest states are too close to rank with confidence.", "The magnetic order is in doubt, since the runs that ranked the orders may have filled the orbitals differently."], "on_the_method": {"known_error": "We have no test on magnets or on bands as narrow as its electrons' and holes', whose masses depend strongly on the functional, and whose real carriers often hop as small polarons."}}, "run_times": {"this_property": ["r²SCAN+rVV10 single point with band energies, 6 runs (12 atoms, 112 k-points, spin-polarised): from 2.9 min (bands at 74 k-points) to 8.3 min (bands at 320 k-points) on 16 vCPUs, summing to 31 min.", "BoltzTraP2, band interpolation and Boltzmann transport (12 atoms, 9 bands, 381 irreducible k-points): 5 s on 4 vCPUs (AMD EPYC).", "Together these used 8.3 vCPU-hours."]}}